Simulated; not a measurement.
{"defect": "a vacancy of O", "place": "1.8 Å into the amorphous ZrO₂ from interface 3, the second interface of SiO₂ with ZrO₂", "stack": "ZrO₂/SiO₂ on Si(001)", "series": ["the O vacancy in a stack of ZrO₂/SiO₂ on Si(001), by its depth at interface 3, the second interface of SiO₂ with ZrO₂"], "model": "The clean cell has 289 atoms and is 10.9 × 10.9 Å in the plane. It repeats 16 Å of Si, 6 Å of amorphous SiO₂, 10 Å of amorphous ZrO₂ and 6 Å of amorphous SiO₂, with no vacuum. The cell is a periodic stack of 16 Å of Si(001), at its own r²SCAN lattice in the plane, and 10 Å of amorphous ZrO₂, of about 5.5 g/cm³, with 6 Å of amorphous SiO₂ between them on each side. The channel's two faces have 24 Si–O and 4 Si–H bonds, and 2 Si–Si between their own atoms. The film has just enough oxygen to close every shell. The learned potentials NEP89 and PET-MAD melted the film and cooled it over about 160 ps, with restraints that kept the faces' chosen bonds, the layers and a small dipole, and kept it from crystallising. It was chosen from several such quenches for a clean gap and a weak field in the channel, in r²SCAN, as HfO₂/SiO₂ on Si(001), whose elements were then changed. r²SCAN made and undid 12 defects in it, to let it settle, and relaxed its atoms and its period. A real interface has many local structures, and this is only one model.", "method": "Plane-wave PAW DFT in our DFT code, with waves that fade out about a cutoff of 510 eV and end at 561, the one k-point (¼, ¼, ¼) and 0.01 eV of Gaussian smearing. The meta-GGA r²SCAN and the screened hybrid HSE06 each relaxed all the atoms, at a fixed lattice. The learned potential PET-MAD, which knows no charge, relaxed 36 starts near this site and proposed 4 forms. Rough neutral single points, and then the relaxed states' orbitals, suggested which charges could be stable with the Fermi level between about -1.6 and 2.7 eV on HSE06's scale below. No charge past ±4 was tried, nor past ±2 in a cell that differs from the clean one only by an O atom or an added H. r²SCAN relaxed the likeliest forms, and some that were built by rule, with the charge +2, +1 or 0. In each charge that it held, it also relaxed any new form among the lowest two that another learned potential found from those forms and 32 or more distortions. That search had two rounds, whose starts and forms are counted together, repeats included. The second had more and other distortions, and handed up to twice as many forms to r²SCAN. HSE06 relaxed the lowest of them and further starts, with the charge +2, +1 or 0. Each charge's lowest state was then solved again, in every functional, with a free spin and a search for lower electronic states. A charge counts only if it stays at the defect. Its periodic images are removed by this study's own solution of Komsa and Pasquarello's model, with a Gaussian charge and a fitted dipole between layers of calculated permittivity, lined up at the far atoms. As a check, HSE06 relaxed each state again in a cell of twice the area, without that search. A layer's band edges are calculated apart, in the same functional on a k-mesh, and lined up by the potential at its inner atoms. They are the bulk material's, and lack a thin layer's confinement, though a monolayer's are those of the lone sheet. A crystal's have r²SCAN's shift from spin–orbit coupling, which nothing else has, and a glass's lie in the tails of its bands. No energy has vibrations or temperature.", "known_errors": "Against 10 measured levels of dangling bonds at Si and SiC under SiO₂, HSE06 was 0.58 eV off on average (28% of the gap). That failed our check, as it did no better between like cases than predicting no change. On Si its +1/0 levels were on average 0.31 eV too low (28%), and its 0/−1 levels 0.13 eV too high (12%). On SiC those of a C adatom over a second-layer C, which may not be the measured centre, were 2.01 eV too high (62%). Against 46 measured levels of main-group defects in bulk crystals, placed in the middle of such stacks' channels, HSE06 gave a value for 43, and was 0.13 eV off on average (7% of the gap). That missed our marks, but beat predicting no change between like cases. Against 24 measured levels of transition metals placed likewise, HSE06 was 0.18 eV off on average (13% of the gap). That passed our check. Against 9 measured levels in insulators, which are less surely assigned, HSE06 gave a value for 7, and was 0.54 eV off on average (8% of the insulator's calculated gap), mostly too low. That missed our marks, but beat predicting no change between like cases. Against 36 measured valence offsets at insulators, HSE06 was 0.73 eV off on average (36% of their size), mostly too low. That missed our marks, but beat predicting no change between like cases. HSE06's isotropic hyperfine couplings were a median of 22% from 9 measured ones. That missed our marks, but beat predicting no change between like cases. This stack's HSE06 barrier for holes from Si into amorphous SiO₂, as a mean over its interfaces, is 0.61 eV (14%) under the median of 4 laboratories' measurements. This stack's HSE06 barrier for electrons from the valence edge of Si into amorphous SiO₂, as a mean over its interfaces, is 0.63 eV (15%) under the median of 2 laboratories' measurements. A 4×4 k-mesh moved r²SCAN's formation energies of seven defects by up to 0.03 eV (about 1%) in a stack on Si that is 12 Å wide, and a Si vacancy's by 0.18 eV (about 5%) in one of 11 Å. The search for forms had one round unless the method says two, and it can miss a lower one, above all in a glass. After one round, a harder search put some charge over 0.1 eV lower in r²SCAN in 18 of 70 random defects, by 0.55 eV on average (19% of those formation energies) and up to 1.3. After two, a third round did so in 8 of 50 others, by 0.47 eV on average (23% of those formation energies) and up to 1.0. A state with fewer than two unpaired electrons had our DFT code's light search for lower electronic states, and its standard one lowered none of 180 such states. In 139 defects, VASP's r²SCAN levels on the same structures differed by 0.02 eV on average (0.8% of the first layer's HSE06 gap).", "notes": ["No vacancy was annealed. An ionic glass can close up around an ionised one, so charge +2 may reach lower forms, which would raise its levels. In two bulk cells of amorphous IGZO, anneals gained 0.5 to 0.9 eV, though much of that may have been the glass's own ageing.", "The defect may have further levels in its own layer's wider gap, since a charge whose orbital lies in the bands of Si can't be kept on it here.", "A level within about 1 eV of an edge of amorphous ZrO₂ may be that of a carrier which the glass traps by itself, beside the defect.", "At a level outside the gap of Si, one of the two charges would in time give its carrier to those bands. It stays at the defect here, since this thin cell's gap is wider or its own atoms hold it."], "conventions": "Edges, levels and orbitals count from each functional's own valence edge of Si, where that layer comes nearest to the defect. A formation energy has the Fermi level there, and exchanges atoms with O₂ molecules. Atoms keep their numbers in the clean stack. The near atoms' places count from the defect's centre, with z across the layers. Each is at its periodic image nearest that, so a bond may cross the cell's edge. An IAO charge is an atom's charge in our DFT code's intrinsic atomic orbitals. A distortion includes any shift of whole layers against each other, which so small a cell can exaggerate.", "the_site_in_the_clean_stack_in_HSE06": {"atoms": [{"atom": "O226", "bonds_angstrom": ["Zr 1.978", "Zr 2.150", "Zr 2.210"], "bond_angles_degrees": [94.1, 99.7, 166.0], "iao_charge": -0.8}], "distances_between_its_neighbours_angstrom": [3.19, 3.21, 4.1]}, "band_edges_eV": {"HSE06": {"Si": {"valence": 0.0, "conduction": 1.13}, "amorphous ZrO₂": {"valence": -3.27, "conduction": 1.8}, "amorphous SiO₂": {"valence": -3.85, "conduction": 3.62}}, "HISS": {"Si": {"valence": 0.0, "conduction": 1.41}, "amorphous ZrO₂": {"valence": -3.68, "conduction": 2.17}, "amorphous SiO₂": {"valence": -4.37, "conduction": 4.17}}, "TASK": {"Si": {"valence": 0.0, "conduction": 1.0}, "amorphous ZrO₂": {"valence": -3.03, "conduction": 1.64}, "amorphous SiO₂": {"valence": -3.62, "conduction": 4.88}}, "r²SCAN": {"Si": {"valence": 0.0, "conduction": 0.76}, "amorphous ZrO₂": {"valence": -2.8, "conduction": 1.19}, "amorphous SiO₂": {"valence": -3.26, "conduction": 3.1}}, "G₀W₀ from HSE06, in the bulk crystal, on HSE06's scale, with no like correction to the defect's levels": {"known_error": "G₀W₀'s edges aren't shown to be better than the hybrids'. It has no vertex terms or vibrations, its gap of Si is 1.41 eV, or 26% over the 1.12 measured at room temperature, and a start from r²SCAN made seven crystals' gaps 6 to 15% narrower.", "Si": {"valence": -0.55, "conduction": 0.86}}}, "lowest held charges as the Fermi level rises through the gap of Si": {"HSE06": ["+2", "+1"], "HISS": ["+2", "+1"], "TASK": ["+2", "+1"], "r²SCAN": ["+2", "+1"]}, "charge_transition_levels": [{"charges": "+2/+1", "eV": {"HSE06": 1.05, "HISS": 1.14, "TASK": 0.83, "r²SCAN": 0.7}, "against Si": {"in the gap": ["HSE06", "HISS", "TASK", "r²SCAN"]}, "in_HSE06": {"both_charges_can_be_the_lowest": true, "mass_weighted_distortion_angstrom_root_u": 5.9, "note": "The two charges differ in their bonds, so the distortion and any relaxation energy include that rebonding, which may have a barrier.", "from the edges of Si, eV": {"over_valence": 1.05, "under_conduction": 0.08}, "from the edges of amorphous ZrO₂, eV": {"over_valence": 4.31, "under_conduction": 0.75}, "from the edges of amorphous SiO₂, eV": {"over_valence": 4.89, "under_conduction": 2.58}, "eV in a cell of twice the area": 0.93}}, {"charges": "+1/0", "eV": {"HSE06": 1.29, "HISS": 1.45, "TASK": 1.11, "r²SCAN": 1.03}, "against Si": {"over the conduction edge": ["HSE06", "HISS", "TASK", "r²SCAN"]}, "in_HSE06": {"both_charges_can_be_the_lowest": true, "mass_weighted_distortion_angstrom_root_u": 3.8, "from the edges of Si, eV": {"over_valence": 1.29, "under_conduction": -0.17}, "from the edges of amorphous ZrO₂, eV": {"over_valence": 4.56, "under_conduction": 0.5}, "from the edges of amorphous SiO₂, eV": {"over_valence": 5.14, "under_conduction": 2.33}, "eV in a cell of twice the area": 1.26}}], "U = E(q+1) + E(q−1) − 2E(q), in eV, by q": {"+1": {"HSE06": 0.25, "HISS": 0.31, "TASK": 0.28, "r²SCAN": 0.32}}, "charge_states": [{"charge": "+2", "formation_energy_eV": {"HSE06": 4.19, "HISS": 4.3, "r²SCAN": 4.98}, "in_HSE06": {"net_spin_moment_mu_B": 0, "atoms": [{"atom": "Zr136", "bonds_angstrom": {"O238": 1.922, "O288": 2.021, "O167": 2.03, "O124": 2.039, "O165": 2.292}, "iao_charge": 1.61, "iao_charge_in_the_clean_stack": 1.61}, {"atom": "Zr278", "bonds_angstrom": {"O157": 1.874, "O184": 1.982, "O235": 2.117, "O191": 2.202, "O186": 2.307, "O145": 2.32}, "iao_charge": 1.64, "iao_charge_in_the_clean_stack": 1.66}, {"atom": "Zr202", "bonds_angstrom": {"O233": 1.933, "O167": 2.005, "O188": 2.005, "O191": 2.081, "O235": 2.26, "O133": 2.291}, "iao_charge": 1.58, "iao_charge_in_the_clean_stack": 1.6}, {"atom": "Zr239", "bonds_angstrom": {"O241": 1.95, "O231": 2.014, "O256": 2.109, "O215": 2.134, "O132": 2.162, "O121": 2.634, "O273": 2.766}, "iao_charge": 1.69, "iao_charge_in_the_clean_stack": 1.67}, {"atom": "O286", "bonds_angstrom": {"Zr140": 2.006, "Zr182": 2.077, "Zr208": 2.117}, "bond_angles_degrees": [106.5, 106.6, 136.7], "iao_charge": -0.73, "iao_charge_in_the_clean_stack": -0.77}], "distances_across_the_defect_angstrom": {"Zr278–Zr202": 3.51, "Zr136–Zr202": 3.66, "Zr136–Zr278": 4.65}, "new_bonds_angstrom": {"O121–Zr239": 2.63}, "broken_bonds_angstrom": {"Zr239–O286": 3.18}, "largest_move_of_a_host_atom_angstrom": {"within 5 Å": 0.44, "beyond": 0.31}, "localised_orbitals": [{"eV": 2.0, "spin": "both", "filling": 0.0, "share_on_the_near_atoms": 0.54, "largest_shares": {"Zr136": 0.22, "Zr202": 0.08, "O167": 0.04, "Zr144": 0.04}}], "included_correction_for_periodic_images_eV": -0.49, "near_atoms_angstrom": {"O235": [0.73, -1.44, 1.4], "O167": [-0.72, -1.21, -1.67], "Zr136": [0.54, 0.29, -2.2], "Zr278": [-0.36, 0.09, 2.36], "O191": [-1.74, -1.23, 1.26], "Zr202": [-0.68, -2.42, -0.08], "O184": [-0.42, 2.0, 1.82], "O288": [2.21, 1.22, -1.53], "O124": [-0.86, 1.76, -2.34], "O165": [2.01, -1.45, -1.99], "O248": [-2.66, 1.75, -0.27], "O145": [1.81, 0.82, 2.71], "O186": [-2.58, 0.73, 2.37], "Si222": [-3.19, -0.57, 1.65], "Si181": [1.89, -2.4, 2.05], "O219": [1.57, 3.33, 0.55], "O188": [0.83, -3.67, -0.51], "O233": [-2.09, -3.34, -1.02], "O238": [0.87, 0.87, -4.0], "O157": [-0.51, 0.07, 4.23], "O133": [-1.11, -4.23, 1.26], "O273": [0.75, -4.74, -5.21], "O231": [-1.21, -3.19, -6.54], "Zr208": [1.63, 4.06, -6.36], "O215": [1.91, -3.3, -6.92], "O132": [-0.09, -1.94, -8.34], "O256": [-0.19, 4.88, -7.15], "Zr239": [0.11, -4.03, -7.81], "Zr182": [3.69, -4.25, -6.99], "O121": [-2.4, -4.73, -8.13], "O286": [2.72, 5.04, -7.89], "Zr140": [3.17, 3.65, -9.26], "O241": [0.08, -4.5, -9.7]}}, "change of HSE06's formation energy in a cell of twice the area, eV": 0.15}, {"charge": "+1", "formation_energy_eV": {"HSE06": 5.24, "HISS": 5.43, "r²SCAN": 5.69}, "in_HSE06": {"net_spin_moment_mu_B": 1, "atoms": [{"atom": "Zr136", "bonds_angstrom": {"O238": 1.999, "O167": 2.011, "O124": 2.055, "O288": 2.069, "O165": 2.306}, "iao_charge": 1.46, "iao_charge_in_the_clean_stack": 1.61}, {"atom": "Zr278", "bonds_angstrom": {"O157": 1.903, "O184": 2.005, "O235": 2.086, "O191": 2.198, "O186": 2.306, "O145": 2.345}, "iao_charge": 1.57, "iao_charge_in_the_clean_stack": 1.66}, {"atom": "Zr202", "bonds_angstrom": {"O233": 1.975, "O188": 2.014, "O167": 2.037, "O191": 2.081, "O235": 2.243, "O133": 2.442}, "iao_charge": 1.42, "iao_charge_in_the_clean_stack": 1.6}], "distances_across_the_defect_angstrom": {"Zr278–Zr202": 3.36, "Zr136–Zr202": 3.37, "Zr136–Zr278": 4.33}, "largest_move_of_a_host_atom_angstrom": {"within 5 Å": 0.21, "beyond": 0.1}, "hirshfeld_spins": {"Zr136": 0.32, "Zr202": 0.25, "Zr278": 0.15}, "hyperfine_couplings_MHz": [{"atom": "Zr136", "isotope": "Zr-91", "isotropic": -135.6, "principal_values": [-175.4, -118.2, -113.2]}, {"atom": "Zr202", "isotope": "Zr-91", "isotropic": -35.0, "principal_values": [-54.2, -29.8, -21.1]}, {"atom": "Zr278", "isotope": "Zr-91", "isotropic": -23.4, "principal_values": [-39.6, -15.6, -15.0]}, {"atom": "O235", "isotope": "O-17", "isotropic": -14.7, "principal_values": [-23.4, -10.6, -10.2]}], "localised_orbitals": [{"eV": 0.05, "spin": "up", "filling": 1.0, "share_on_the_near_atoms": 0.89, "largest_shares": {"Zr136": 0.27, "Zr202": 0.18, "Zr278": 0.1, "O235": 0.09}}, {"eV": 1.97, "spin": "down", "filling": 0.0, "share_on_the_near_atoms": 0.37, "largest_shares": {"Zr136": 0.15, "Zr168": 0.06, "Zr202": 0.04, "Zr174": 0.04}}, {"eV": 2.01, "spin": "down", "filling": 0.0, "share_on_the_near_atoms": 0.36, "largest_shares": {"Zr136": 0.11, "Zr174": 0.09, "Zr202": 0.07, "Zr274": 0.05}}], "included_correction_for_periodic_images_eV": -0.12, "near_atoms_angstrom": {"Zr136": [0.52, 0.35, -2.02], "Zr278": [-0.32, 0.12, 2.22], "O235": [0.72, -1.55, 1.54], "Zr202": [-0.57, -2.24, -0.16], "O167": [-0.69, -1.25, -1.94], "O191": [-1.74, -1.25, 1.25], "O184": [-0.41, 2.09, 1.85], "O288": [2.3, 1.28, -1.52], "O124": [-0.92, 1.77, -2.33], "O165": [2.01, -1.41, -1.93], "O248": [-2.68, 1.83, -0.26], "O145": [1.86, 0.86, 2.64], "O186": [-2.54, 0.77, 2.32], "Si222": [-3.16, -0.55, 1.63], "O188": [0.86, -3.62, -0.5], "Si181": [1.95, -2.44, 2.11], "O219": [1.59, 3.39, 0.55], "O233": [-2.01, -3.26, -1.03], "O238": [0.89, 0.91, -3.9], "O157": [-0.45, 0.13, 4.12], "O133": [-0.99, -4.19, 1.24]}}, "change of HSE06's formation energy in a cell of twice the area, eV": 0.03}, {"charge": "0", "formation_energy_eV": {"HSE06": 6.53, "HISS": 6.88, "r²SCAN": 6.71}, "in_HSE06": {"net_spin_moment_mu_B": 0, "atoms": [{"atom": "Zr136", "bonds_angstrom": {"O167": 2.011, "O124": 2.063, "O288": 2.077, "O238": 2.139, "O165": 2.342}, "iao_charge": 1.36, "iao_charge_in_the_clean_stack": 1.61}, {"atom": "Zr278", "bonds_angstrom": {"O157": 1.961, "O184": 2.025, "O235": 2.068, "O191": 2.192, "O186": 2.289, "O145": 2.406}, "iao_charge": 1.48, "iao_charge_in_the_clean_stack": 1.66}, {"atom": "Zr202", "bonds_angstrom": {"O233": 2.035, "O188": 2.039, "O167": 2.069, "O191": 2.088, "O235": 2.235, "O133": 2.557}, "iao_charge": 1.25, "iao_charge_in_the_clean_stack": 1.6}], "distances_across_the_defect_angstrom": {"Zr136–Zr202": 3.17, "Zr278–Zr202": 3.2, "Zr136–Zr278": 4.0}, "largest_move_of_a_host_atom_angstrom": {"within 5 Å": 0.12, "beyond": 0.04}, "localised_orbitals": [{"eV": 0.57, "spin": "both", "filling": 1.0, "share_on_the_near_atoms": 0.88, "largest_shares": {"Zr136": 0.27, "Zr202": 0.23, "Zr278": 0.14, "O235": 0.06}}], "included_correction_for_periodic_images_eV": 0.0, "near_atoms_angstrom": {"Zr136": [0.5, 0.38, -1.84], "Zr278": [-0.32, 0.12, 2.07], "Zr202": [-0.5, -2.14, -0.19], "O235": [0.71, -1.61, 1.61], "O167": [-0.64, -1.26, -2.06], "O191": [-1.76, -1.32, 1.27], "O184": [-0.42, 2.13, 1.85], "O124": [-0.94, 1.78, -2.3], "O288": [2.33, 1.3, -1.5], "O165": [2.02, -1.4, -1.89], "O248": [-2.72, 1.88, -0.26], "O145": [1.9, 0.88, 2.6], "O186": [-2.51, 0.77, 2.26], "Si222": [-3.15, -0.56, 1.61], "O188": [0.88, -3.61, -0.49], "O219": [1.59, 3.41, 0.54], "Si181": [1.97, -2.46, 2.13], "O233": [-1.99, -3.22, -1.06], "O157": [-0.41, 0.13, 4.03], "O238": [0.87, 0.9, -3.88], "O133": [-0.94, -4.21, 1.24]}}, "change of HSE06's formation energy in a cell of twice the area, eV": 0.0, "higher_forms_without_the_electronic_search": {"r²SCAN": [{"eV_higher": 0.34, "net_spin_moment_mu_B": 0}]}}], "to_add_to_HSE06's_formation_energies_eV": {"with O from amorphous ZrO₂ that is in equilibrium with the element Zr": -5.16, "with O from amorphous SiO₂ that is in equilibrium with the element Si": -4.29}, "agreement_of_the_functionals": {"formation_energies_of_one_sign": "3 of 3"}, "run_times": ["r²SCAN relaxation in our DFT code, 7 runs (288 to 289 atoms): 106 to 793 s each on 16 vCPUs (AMD EPYC, Intel Xeon).", "search of the defect's forms with the learned potential PET-MAD, 2 runs (288 atoms): 239 to 343 s each on 16 vCPUs (AMD EPYC).", "r²SCAN single point with a search for lower states in our DFT code, 4 runs (288 to 289 atoms): 267 to 4,124 s each on 16 vCPUs (AMD EPYC, Intel Xeon).", "r²SCAN rough single points on the proposed forms in our DFT code (288 atoms): 194 s on 16 vCPUs (Intel Xeon).", "relaxations with a learned potential, and not DFT, 6 runs (288 atoms): 10 to 15 s each on one shared H100.", "HSE06 relaxation in our DFT code, 4 runs (288 to 289 atoms): 335 to 1,272 s each on 32 vCPUs (AMD EPYC, Intel Xeon).", "HSE06 single point with a search for lower states in our DFT code (289 atoms): 1,065 s on 32 vCPUs (AMD EPYC).", "HSE06 single point with a search for lower states in our DFT code, 5 runs (288 atoms): 57 to 186 s each on one H100.", "HISS single point with a search for lower states in our DFT code, 3 runs (288 atoms): 73 to 215 s each on one H100.", "HISS single point with a search for lower states in our DFT code (289 atoms): 1,199 s on 32 vCPUs (AMD EPYC).", "TASK single point with a search for lower states in our DFT code, 3 runs (288 atoms): 18 to 53 s each on one H100.", "TASK single point with a search for lower states in our DFT code (289 atoms): 371 s on 16 vCPUs (AMD EPYC).", "r²SCAN relaxation in our DFT code (289 atoms): 19 s on one H100.", "HSE06 relaxation in our DFT code, 4 runs (577 to 578 atoms): 58 to 124 s each on one H100."]}